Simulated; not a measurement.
{"material": "amorphous Zr₀.₇Er₀.₃O₁.₈₅ on 4H-SiC", "family": "amorphous insulators on GaN and silicon carbide", "design": {"channel": "4H-SiC", "host": "Zr", "guest": "Er", "share": 0.3, "nitrogen": 0}, "what": "one periodic stack of partly crystallised Zr₀.₇Er₀.₃O₁.₈₅ and 4H-SiC(0001), with two interfaces", "formula": "Er10Zr23C120H24O73Si120", "method": "Quenched from the melt with the learned potential PET-MAD, and partly relaxed in r²SCAN (our DFT code) with the channel's inner planes held. The barriers use this stack's line-up, HSE06 edges for the channel, and dielectric-dependent PBE0 edges for the vibrating glass. The channel is two mirrored halves, whose backs are capped with hydrogen and face each other across a gap.", "check_against_measurements": {"summary": "Barriers for holes were compared with 18 photoemission values from three groups, mostly of simple oxides on GaN. A change of insulator within one group's values was 0.63 eV off, against 1.03 eV for predicting no change, but among the metal oxides alone it was hardly better than predicting no change. Barriers for electrons failed the same check (1.6 eV off, no better than no change), and oxynitrides, the interface's own dipole and the other properties are unchecked.", "properties": {"barrier for holes": {"bar": "missed, with an error in a change of 0.63 eV, where 0.5 was allowed and predicting no change gives 1.03", "least_change_taken_as_resolved": "0.65 eV"}}, "failed": {"barrier for electrons": "an error in a change of 1.63 eV, against a bar of 0.50 and 1.60 for predicting no change"}}, "known_limit": "Against 12 measured cases on GaN and SiC, ten of this method's conduction edges were within about 0.8 eV, as often high as low. MgO's was about 3 eV too low, and that of an oxide of Al and Ti 1.5 eV too high. So a change in the barrier for electrons between insulators was no better than predicting none. Where our DFT code holds a lanthanide's 4f shell in the core, it uses pslibrary's PAW files with an added f projector. That projector was set by agreement with VASP, so a repeat in VASP isn't wholly independent.", "caveats": ["The learned potential treated Er as Y. DFT has Er with its 4f shell in the core, so the edges leave out any 4f levels.", "By our own rule, a cell is partly crystallised if its cations' strongest Bragg peak is over half a perfect crystal's. Glassy ones have 0.15 to 0.4 of it, and some lie between.", "The hybrid's gaps of these glasses can miss those of real films by about 2 eV either way. Silica's is 9.9 eV against a measured 8.9 (Afanas'ev and Stesmans, 2000), and MgO's barriers on GaN are 2.3 eV for holes and 0.1 for electrons, against a measured 1.2 and 2.8 (Supardan and colleagues, 2019)."], "quench_ps": 13.8, "partly_crystallised": true, "strongest_bragg_peak_of_the_cations": 0.634, "barriers_ev": {"electrons": 0.315, "holes": 2.323}, "r2scan_gap_at_one_k_point_ev": 2.83, "largest_force_left_ev_angstrom": 0.07, "structure_from_learned_potential": {"lattice_angstrom": [[9.228, 5.328, 0.0], [-9.228, 5.328, 0.0], [0.0, 0.0, 44.151]], "sites_fractional": [["Si", 0.0008, 0.5032, 0.6202], ["Si", 0.1677, 0.8359, 0.6215], ["Si", 0.002, 0.0064, 0.6208], ["Si", 0.1729, 0.3389, 0.6214], ["Si", 0.3361, 0.6722, 0.6196], ["Si", 0.3368, 0.1692, 0.6208], ["Si", 0.509, 0.5036, 0.6206], ["Si", 0.6703, 0.8366, 0.6202], ["Si", 0.5025, 0.0006, 0.621], ["Si", 0.6698, 0.3381, 0.6214], ["Si", 0.838, 0.6714, 0.6204], ["Si", 0.8365, 0.1684, 0.6222], ["C", 0.1675, 0.6695, 0.6064], ["C", 0.3358, 0.001, 0.6071], ["C", 0.1711, 0.1719, 0.6071], ["C", 0.3396, 0.5042, 0.6073], ["C", 0.5035, 0.837, 0.606], ["C", 0.5033, 0.3356, 0.6064], ["C", 0.6713, 0.6704, 0.6063], ["C", 0.835, 0.0038, 0.6063], ["C", 0.6695, 0.1696, 0.6079], ["C", 0.8347, 0.5028, 0.6065], ["C", 0.0032, 0.838, 0.6067], ["C", 0.0032, 0.3353, 0.6074], ["Si", 0.1665, 0.6673, 0.5637], ["Si", 0.3336, 0.9999, 0.564], ["Si", 0.1674, 0.1677, 0.564], ["Si", 0.3343, 0.5003, 0.5639], ["Si", 0.5006, 0.8343, 0.5635], ["Si", 0.5005, 0.3336, 0.5637], ["Si", 0.6675, 0.6673, 0.5636], ["Si", 0.8335, 0.0008, 0.5638], ["Si", 0.6671, 0.1671, 0.5643], ["Si", 0.8332, 0.5003, 0.5637], ["Si", 0.0005, 0.8341, 0.5639], ["Si", 0.0003, 0.3331, 0.5641], ["C", 0.1667, 0.5, 0.5495], ["C", 0.3333, 0.8333, 0.5495], ["C", 0.1667, 1.0, 0.5495], ["C", 0.3333, 0.3333, 0.5495], ["C", 0.5, 0.6667, 0.5495], ["C", 0.5, 0.1667, 0.5495], ["C", 0.6667, 0.5, 0.5495], ["C", 0.8333, 0.8333, 0.5495], ["C", 0.6667, 1.0, 0.5495], ["C", 0.8333, 0.3333, 0.5495], ["C", 0.0, 0.6667, 0.5495], ["C", 0.0, 0.1667, 0.5495], ["Si", 0.1667, 0.5, 0.5066], ["Si", 0.3333, 0.8333, 0.5066], ["Si", 0.1667, 1.0, 0.5066], ["Si", 0.3333, 0.3333, 0.5066], ["Si", 0.5, 0.6667, 0.5066], ["Si", 0.5, 0.1667, 0.5066], ["Si", 0.6667, 0.5, 0.5066], ["Si", 0.8333, 0.8333, 0.5066], ["Si", 0.6667, 1.0, 0.5066], ["Si", 0.8333, 0.3333, 0.5066], ["Si", 0.0, 0.6667, 0.5066], ["Si", 0.0, 0.1667, 0.5066], ["C", 0.1667, 0.6667, 0.4924], ["C", 0.3333, 0.0, 0.4924], ["C", 0.1667, 0.1667, 0.4924], ["C", 0.3333, 0.5, 0.4924], ["C", 0.5, 0.8333, 0.4924], ["C", 0.5, 0.3333, 0.4924], ["C", 0.6667, 0.6667, 0.4924], ["C", 0.8333, 0.0, 0.4924], ["C", 0.6667, 0.1667, 0.4924], ["C", 0.8333, 0.5, 0.4924], ["C", 0.0, 0.8333, 0.4924], ["C", 0.0, 0.3333, 0.4924], ["Si", 0.1667, 0.6667, 0.4496], ["Si", 0.3333, 0.0, 0.4496], ["Si", 0.1667, 0.1667, 0.4496], ["Si", 0.3333, 0.5, 0.4496], ["Si", 0.5, 0.8333, 0.4496], ["Si", 0.5, 0.3333, 0.4496], ["Si", 0.6667, 0.6667, 0.4496], ["Si", 0.8333, 0.0, 0.4496], ["Si", 0.6667, 0.1667, 0.4496], ["Si", 0.8333, 0.5, 0.4496], ["Si", 0.0, 0.8333, 0.4496], ["Si", 0.0, 0.3333, 0.4496], ["C", 1.0, 0.5, 0.4355], ["C", 0.1667, 0.8333, 0.4355], ["C", 0.0, 0.0, 0.4355], ["C", 0.1667, 0.3333, 0.4355], ["C", 0.3333, 0.6667, 0.4355], ["C", 0.3333, 0.1667, 0.4355], ["C", 0.5, 0.5, 0.4355], ["C", 0.6667, 0.8333, 0.4355], ["C", 0.5, 1.0, 0.4355], ["C", 0.6667, 0.3333, 0.4355], ["C", 0.8333, 0.6667, 0.4355], ["C", 0.8333, 0.1667, 0.4355], ["Si", 1.0, 0.5, 0.3926], ["Si", 0.1667, 0.8333, 0.3926], ["Si", 0.0, 0.0, 0.3926], ["Si", 0.1667, 0.3333, 0.3926], ["Si", 0.3333, 0.6667, 0.3926], ["Si", 0.3333, 0.1667, 0.3926], ["Si", 0.5, 0.5, 0.3926], ["Si", 0.6667, 0.8333, 0.3926], ["Si", 0.5, 1.0, 0.3926], ["Si", 0.6667, 0.3333, 0.3926], ["Si", 0.8333, 0.6667, 0.3926], ["Si", 0.8333, 0.1667, 0.3926], ["C", 0.1667, 0.6667, 0.3783], ["C", 0.3333, 0.0, 0.3783], ["C", 0.1667, 0.1667, 0.3783], ["C", 0.3333, 0.5, 0.3783], ["C", 0.5, 0.8333, 0.3783], ["C", 0.5, 0.3333, 0.3783], ["C", 0.6667, 0.6667, 0.3783], ["C", 0.8333, 0.0, 0.3783], ["C", 0.6667, 0.1667, 0.3783], ["C", 0.8333, 0.5, 0.3783], ["C", 0.0, 0.8333, 0.3783], ["C", 0.0, 0.3333, 0.3783], ["H", 0.1667, 0.6667, 0.3541], ["H", 0.3333, 0.0, 0.3541], ["H", 0.1667, 0.1667, 0.3541], ["H", 0.3333, 0.5, 0.3541], ["H", 0.5, 0.8333, 0.3541], ["H", 0.5, 0.3333, 0.3541], ["H", 0.6667, 0.6667, 0.3541], ["H", 0.8333, 0.0, 0.3541], ["H", 0.6667, 0.1667, 0.3541], ["H", 0.8333, 0.5, 0.3541], ["H", 0.0, 0.8333, 0.3541], ["H", 0.0, 0.3333, 0.3541], ["Si", 0.9989, 0.5006, 0.9995], ["Si", 0.1651, 0.835, 0.9983], ["Si", 0.9963, 0.9988, 0.9993], ["Si", 0.1634, 0.335, 0.0012], ["Si", 0.3331, 0.6672, 0.999], ["Si", 0.3328, 0.1671, 1.0], ["Si", 0.4938, 0.4953, 0.0001], ["Si", 0.664, 0.8327, 0.0001], ["Si", 0.5014, 0.9963, 0.9994], ["Si", 0.6654, 0.3345, 0.9999], ["Si", 0.8348, 0.6695, 0.9999], ["Si", 0.8355, 0.168, 0.0011], ["C", 0.1659, 0.6683, 0.013], ["C", 0.3339, 0.9998, 0.013], ["C", 0.1645, 0.1659, 0.0134], ["C", 0.3312, 0.5004, 0.0144], ["C", 0.4989, 0.8316, 0.0146], ["C", 0.4984, 0.332, 0.0147], ["C", 0.6643, 0.6647, 0.0131], ["C", 0.8319, 0.9993, 0.0144], ["C", 0.6667, 0.167, 0.0135], ["C", 0.8327, 0.5015, 0.0137], ["C", 0.9999, 0.8351, 0.0141], ["C", 0.9985, 0.335, 0.0151], ["Si", 0.1666, 0.6672, 0.0564], ["Si", 0.3334, 0.9998, 0.0564], ["Si", 0.1662, 0.1662, 0.0568], ["Si", 0.3331, 0.5004, 0.057], ["Si", 0.4997, 0.8329, 0.057], ["Si", 0.4997, 0.333, 0.0572], ["Si", 0.6662, 0.6662, 0.0566], ["Si", 0.8332, 0.9997, 0.0571], ["Si", 0.6665, 0.1667, 0.0568], ["Si", 0.8333, 0.5004, 0.0568], ["Si", 0.0001, 0.8337, 0.0568], ["Si", 0.9998, 0.3339, 0.0574], ["C", 0.1667, 0.5, 0.0712], ["C", 0.3333, 0.8333, 0.0712], ["C", 0.1667, 1.0, 0.0712], ["C", 0.3333, 0.3333, 0.0712], ["C", 0.5, 0.6667, 0.0712], ["C", 0.5, 0.1667, 0.0712], ["C", 0.6667, 0.5, 0.0712], ["C", 0.8333, 0.8333, 0.0712], ["C", 0.6667, 1.0, 0.0712], ["C", 0.8333, 0.3333, 0.0712], ["C", 0.0, 0.6667, 0.0712], ["C", 0.0, 0.1667, 0.0712], ["Si", 0.1667, 0.5, 0.1141], ["Si", 0.3333, 0.8333, 0.1141], ["Si", 0.1667, 1.0, 0.1141], ["Si", 0.3333, 0.3333, 0.1141], ["Si", 0.5, 0.6667, 0.1141], ["Si", 0.5, 0.1667, 0.1141], ["Si", 0.6667, 0.5, 0.1141], ["Si", 0.8333, 0.8333, 0.1141], ["Si", 0.6667, 1.0, 0.1141], ["Si", 0.8333, 0.3333, 0.1141], ["Si", 0.0, 0.6667, 0.1141], ["Si", 0.0, 0.1667, 0.1141], ["C", 0.1667, 0.6667, 0.1283], ["C", 0.3333, 0.0, 0.1283], ["C", 0.1667, 0.1667, 0.1283], ["C", 0.3333, 0.5, 0.1283], ["C", 0.5, 0.8333, 0.1283], ["C", 0.5, 0.3333, 0.1283], ["C", 0.6667, 0.6667, 0.1283], ["C", 0.8333, 0.0, 0.1283], ["C", 0.6667, 0.1667, 0.1283], ["C", 0.8333, 0.5, 0.1283], ["C", 0.0, 0.8333, 0.1283], ["C", 0.0, 0.3333, 0.1283], ["Si", 0.1667, 0.6667, 0.1711], ["Si", 0.3333, 0.0, 0.1711], ["Si", 0.1667, 0.1667, 0.1711], ["Si", 0.3333, 0.5, 0.1711], ["Si", 0.5, 0.8333, 0.1711], ["Si", 0.5, 0.3333, 0.1711], ["Si", 0.6667, 0.6667, 0.1711], ["Si", 0.8333, 0.0, 0.1711], ["Si", 0.6667, 0.1667, 0.1711], ["Si", 0.8333, 0.5, 0.1711], ["Si", 0.0, 0.8333, 0.1711], ["Si", 0.0, 0.3333, 0.1711], ["C", 1.0, 0.5, 0.1852], ["C", 0.1667, 0.8333, 0.1852], ["C", 0.0, 0.0, 0.1852], ["C", 0.1667, 0.3333, 0.1852], ["C", 0.3333, 0.6667, 0.1852], ["C", 0.3333, 0.1667, 0.1852], ["C", 0.5, 0.5, 0.1852], ["C", 0.6667, 0.8333, 0.1852], ["C", 0.5, 1.0, 0.1852], ["C", 0.6667, 0.3333, 0.1852], ["C", 0.8333, 0.6667, 0.1852], ["C", 0.8333, 0.1667, 0.1852], ["Si", 1.0, 0.5, 0.2281], ["Si", 0.1667, 0.8333, 0.2281], ["Si", 0.0, 0.0, 0.2281], ["Si", 0.1667, 0.3333, 0.2281], ["Si", 0.3333, 0.6667, 0.2281], ["Si", 0.3333, 0.1667, 0.2281], ["Si", 0.5, 0.5, 0.2281], ["Si", 0.6667, 0.8333, 0.2281], ["Si", 0.5, 1.0, 0.2281], ["Si", 0.6667, 0.3333, 0.2281], ["Si", 0.8333, 0.6667, 0.2281], ["Si", 0.8333, 0.1667, 0.2281], ["C", 0.1667, 0.6667, 0.2424], ["C", 0.3333, 0.0, 0.2424], ["C", 0.1667, 0.1667, 0.2424], ["C", 0.3333, 0.5, 0.2424], ["C", 0.5, 0.8333, 0.2424], ["C", 0.5, 0.3333, 0.2424], ["C", 0.6667, 0.6667, 0.2424], ["C", 0.8333, 0.0, 0.2424], ["C", 0.6667, 0.1667, 0.2424], ["C", 0.8333, 0.5, 0.2424], ["C", 0.0, 0.8333, 0.2424], ["C", 0.0, 0.3333, 0.2424], ["H", 0.1667, 0.6667, 0.2666], ["H", 0.3333, 0.0, 0.2666], ["H", 0.1667, 0.1667, 0.2666], ["H", 0.3333, 0.5, 0.2666], ["H", 0.5, 0.8333, 0.2666], ["H", 0.5, 0.3333, 0.2666], ["H", 0.6667, 0.6667, 0.2666], ["H", 0.8333, 0.0, 0.2666], ["H", 0.6667, 0.1667, 0.2666], ["H", 0.8333, 0.5, 0.2666], ["H", 0.0, 0.8333, 0.2666], ["H", 0.0, 0.3333, 0.2666], ["O", 0.9929, 0.4878, 0.9626], ["Er", 0.6664, 0.5118, 0.9317], ["O", 0.4949, 0.796, 0.7099], ["Er", 0.5017, 0.1491, 0.9331], ["O", 0.3452, 0.0144, 0.7144], ["O", 0.4781, 0.4758, 0.9632], ["O", 0.7788, 0.9555, 0.7244], ["Er", 0.1756, 0.4582, 0.8674], ["O", 0.648, 0.3357, 0.9005], ["O", 0.8645, 0.9763, 0.8441], ["Zr", 0.4939, 0.1638, 0.6861], ["O", 0.0855, 0.1376, 0.7907], ["O", 0.6213, 0.2671, 0.7721], ["O", 0.6655, 0.8415, 0.9629], ["O", 0.796, 0.1619, 0.9082], ["O", 0.1094, 0.786, 0.7253], ["O", 0.1976, 0.0323, 0.8378], ["Zr", 0.7604, 0.2612, 0.8693], ["O", 0.5288, 0.5097, 0.6581], ["Zr", 0.6742, 0.9792, 0.6892], ["Er", 0.0067, 0.8724, 0.6884], ["Er", 0.2985, 0.7633, 0.8038], ["O", 0.0001, 0.014, 0.657], ["O", 0.8804, 0.7441, 0.8373], ["O", 0.6646, 0.3444, 0.659], ["Zr", 0.9641, 0.3954, 0.8101], ["O", 0.6713, 0.118, 0.8279], ["Zr", 0.6913, 0.9435, 0.8151], ["Zr", 0.2237, 0.0015, 0.7511], ["O", 0.3042, 0.3638, 0.8488], ["Er", 0.3902, 0.5568, 0.6874], ["Zr", 0.0034, 0.8358, 0.9315], ["O", 0.1809, 0.3574, 0.6595], ["O", 0.8236, 0.7125, 0.7166], ["O", 0.9206, 0.9477, 0.9055], ["Zr", 0.0092, 0.9477, 0.817], ["Er", 0.6197, 0.7543, 0.7489], ["O", 0.8081, 0.4246, 0.8379], ["O", 0.1305, 0.3177, 0.9083], ["O", 0.8519, 0.1703, 0.9636], ["O", 0.49, 0.3328, 0.817], ["O", 0.6696, 0.8425, 0.6572], ["O", 0.5063, 0.1748, 0.858], ["O", 0.5487, 0.3314, 0.7134], ["O", 0.1742, 0.4409, 0.8032], ["O", 0.6589, 0.3369, 0.9627], ["Zr", 0.028, 0.3728, 0.6846], ["O", 0.9927, 0.4983, 0.6573], ["O", 0.1637, 0.8346, 0.6589], ["O", 0.5413, 0.5522, 0.7211], ["O", 0.9813, 0.9895, 0.9614], ["O", 0.4277, 0.9559, 0.9048], ["Zr", 0.9267, 0.6567, 0.7506], ["O", 0.5079, 0.9887, 0.9624], ["O", 0.3802, 0.9128, 0.8383], ["O", 0.9414, 0.4942, 0.7711], ["O", 0.5219, 0.8294, 0.7857], ["Zr", 0.2801, 0.3293, 0.8031], ["O", 0.8403, 0.6818, 0.9035], ["O", 0.1182, 0.8302, 0.8934], ["Zr", 0.2915, 0.3105, 0.9335], ["O", 0.7247, 0.587, 0.7705], ["Zr", 0.699, 0.5287, 0.6906], ["O", 0.3333, 0.2244, 0.7646], ["O", 0.4521, 0.5098, 0.7819], ["O", 0.3282, 0.1664, 0.9015], ["O", 0.6566, 0.1431, 0.7114], ["Zr", 0.3013, 0.9813, 0.8726], ["Zr", 0.5007, 0.1384, 0.8113], ["O", 0.6362, 0.8372, 0.9043], ["O", 0.6118, 0.7553, 0.8377], ["O", 0.3497, 0.1689, 0.6576], ["O", 0.9512, 0.2885, 0.8485], ["Zr", 0.7867, 0.2937, 0.7439], ["O", 0.8428, 0.6788, 0.9623], ["O", 0.1558, 0.3371, 0.964], ["O", 0.1525, 0.842, 0.9614], ["O", 0.3036, 0.6461, 0.8957], ["O", 0.507, 0.0001, 0.6595], ["O", 0.1103, 0.6052, 0.8344], ["O", 0.8393, 0.6714, 0.6579], ["Zr", 0.98, 0.3447, 0.9319], ["O", 0.3544, 0.9796, 0.7826], ["O", 0.0735, 0.0377, 0.7293], ["O", 0.9555, 0.445, 0.8948], ["Er", 0.6508, 0.581, 0.8172], ["O", 0.8615, 0.2097, 0.7791], ["Zr", 0.4721, 0.3448, 0.8697], ["Zr", 0.7598, 0.7924, 0.8735], ["Er", 0.2785, 0.7832, 0.6949], ["O", 0.3408, 0.6733, 0.9623], ["O", 0.8367, 0.4737, 0.7174], ["Zr", 0.8004, 0.9938, 0.9329], ["O", 0.9476, 0.2534, 0.7235], ["O", 0.839, 0.1688, 0.6601], ["O", 0.6364, 0.5515, 0.8654], ["O", 0.3389, 0.6834, 0.6562], ["O", 0.3349, 0.1751, 0.9622], ["O", 0.189, 0.5386, 0.7061], ["O", 0.4499, 0.4482, 0.9079], ["Er", 0.9575, 0.6229, 0.8667], ["Zr", 0.5295, 0.3964, 0.7559], ["O", 0.0512, 0.8408, 0.7801], ["Zr", 0.4328, 0.7837, 0.9239], ["Zr", 0.9447, 0.0952, 0.7529], ["O", 0.8143, 0.9128, 0.7828]]}, "structure_after_r2scan": {"lattice_angstrom": [[9.228, 5.328, 0.0], [-9.228, 5.328, 0.0], [0.0, 0.0, 44.151]], "sites_fractional": [["Si", 0.9998, 0.501, 0.6207], ["Si", 0.1659, 0.8332, 0.6217], ["Si", 0.0003, 0.0028, 0.6214], ["Si", 0.1717, 0.3365, 0.6213], ["Si", 0.3349, 0.6699, 0.6197], ["Si", 0.3348, 0.1665, 0.6209], ["Si", 0.5062, 0.5017, 0.6208], ["Si", 0.6689, 0.8346, 0.62], ["Si", 0.5011, 0.9983, 0.6207], ["Si", 0.6672, 0.3354, 0.6217], ["Si", 0.8354, 0.6684, 0.6209], ["Si", 0.8351, 0.1662, 0.6221], ["C", 0.1663, 0.6674, 0.6066], ["C", 0.3341, 0.9987, 0.6072], ["C", 0.169, 0.169, 0.6074], ["C", 0.3377, 0.5023, 0.6072], ["C", 0.502, 0.8347, 0.6059], ["C", 0.5013, 0.3338, 0.6066], ["C", 0.6696, 0.6682, 0.6065], ["C", 0.8344, 0.0019, 0.6064], ["C", 0.6682, 0.168, 0.608], ["C", 0.8333, 0.5005, 0.607], ["C", 0.0012, 0.8351, 0.6071], ["C", 0.002, 0.3337, 0.6075], ["Si", 0.1662, 0.6669, 0.5638], ["Si", 0.3332, 0.9993, 0.564], ["Si", 0.167, 0.1672, 0.5641], ["Si", 0.3342, 0.5, 0.5639], ["Si", 0.5004, 0.8339, 0.5635], ["Si", 0.5002, 0.3334, 0.5639], ["Si", 0.6673, 0.6669, 0.5637], ["Si", 0.8335, 0.0005, 0.5638], ["Si", 0.6669, 0.1669, 0.5643], ["Si", 0.833, 0.4999, 0.5639], ["Si", 0.0001, 0.8334, 0.5641], ["Si", 0.0002, 0.3328, 0.5642], ["C", 0.1667, 0.5, 0.5495], ["C", 0.3333, 0.8333, 0.5495], ["C", 0.1667, 1.0, 0.5495], ["C", 0.3333, 0.3333, 0.5495], ["C", 0.5, 0.6667, 0.5495], ["C", 0.5, 0.1667, 0.5495], ["C", 0.6667, 0.5, 0.5495], ["C", 0.8333, 0.8333, 0.5495], ["C", 0.6667, 1.0, 0.5495], ["C", 0.8333, 0.3333, 0.5495], ["C", 0.0, 0.6667, 0.5495], ["C", 0.0, 0.1667, 0.5495], ["Si", 0.1667, 0.5, 0.5066], ["Si", 0.3333, 0.8333, 0.5066], ["Si", 0.1667, 1.0, 0.5066], ["Si", 0.3333, 0.3333, 0.5066], ["Si", 0.5, 0.6667, 0.5066], ["Si", 0.5, 0.1667, 0.5066], ["Si", 0.6667, 0.5, 0.5066], ["Si", 0.8333, 0.8333, 0.5066], ["Si", 0.6667, 1.0, 0.5066], ["Si", 0.8333, 0.3333, 0.5066], ["Si", 0.0, 0.6667, 0.5066], ["Si", 0.0, 0.1667, 0.5066], ["C", 0.1667, 0.6667, 0.4924], ["C", 0.3333, 0.0, 0.4924], ["C", 0.1667, 0.1667, 0.4924], ["C", 0.3333, 0.5, 0.4924], ["C", 0.5, 0.8333, 0.4924], ["C", 0.5, 0.3333, 0.4924], ["C", 0.6667, 0.6667, 0.4924], ["C", 0.8333, 0.0, 0.4924], ["C", 0.6667, 0.1667, 0.4924], ["C", 0.8333, 0.5, 0.4924], ["C", 0.0, 0.8333, 0.4924], ["C", 0.0, 0.3333, 0.4924], ["Si", 0.1667, 0.6667, 0.4496], ["Si", 0.3333, 0.0, 0.4496], ["Si", 0.1667, 0.1667, 0.4496], ["Si", 0.3333, 0.5, 0.4496], ["Si", 0.5, 0.8333, 0.4496], ["Si", 0.5, 0.3333, 0.4496], ["Si", 0.6667, 0.6667, 0.4496], ["Si", 0.8333, 0.0, 0.4496], ["Si", 0.6667, 0.1667, 0.4496], ["Si", 0.8333, 0.5, 0.4496], ["Si", 0.0, 0.8333, 0.4496], ["Si", 0.0, 0.3333, 0.4496], ["C", 1.0, 0.5, 0.4355], ["C", 0.1667, 0.8333, 0.4355], ["C", 0.0, 0.0, 0.4355], ["C", 0.1667, 0.3333, 0.4355], ["C", 0.3333, 0.6667, 0.4355], ["C", 0.3333, 0.1667, 0.4355], ["C", 0.5, 0.5, 0.4355], ["C", 0.6667, 0.8333, 0.4355], ["C", 0.5, 1.0, 0.4355], ["C", 0.6667, 0.3333, 0.4355], ["C", 0.8333, 0.6667, 0.4355], ["C", 0.8333, 0.1667, 0.4355], ["Si", 1.0, 0.5, 0.3926], ["Si", 0.1667, 0.8333, 0.3926], ["Si", 0.0, 0.0, 0.3926], ["Si", 0.1667, 0.3333, 0.3926], ["Si", 0.3333, 0.6667, 0.3926], ["Si", 0.3333, 0.1667, 0.3926], ["Si", 0.5, 0.5, 0.3926], ["Si", 0.6667, 0.8333, 0.3926], ["Si", 0.5, 1.0, 0.3926], ["Si", 0.6667, 0.3333, 0.3926], ["Si", 0.8333, 0.6667, 0.3926], ["Si", 0.8333, 0.1667, 0.3926], ["C", 0.1667, 0.6667, 0.3783], ["C", 0.3333, 0.0, 0.3783], ["C", 0.1667, 0.1667, 0.3783], ["C", 0.3333, 0.5, 0.3783], ["C", 0.5, 0.8333, 0.3783], ["C", 0.5, 0.3333, 0.3783], ["C", 0.6667, 0.6667, 0.3783], ["C", 0.8333, 0.0, 0.3783], ["C", 0.6667, 0.1667, 0.3783], ["C", 0.8333, 0.5, 0.3783], ["C", 0.0, 0.8333, 0.3783], ["C", 0.0, 0.3333, 0.3783], ["H", 0.1667, 0.6667, 0.3541], ["H", 0.3333, 0.0, 0.3541], ["H", 0.1667, 0.1667, 0.3541], ["H", 0.3333, 0.5, 0.3541], ["H", 0.5, 0.8333, 0.3541], ["H", 0.5, 0.3333, 0.3541], ["H", 0.6667, 0.6667, 0.3541], ["H", 0.8333, 0.0, 0.3541], ["H", 0.6667, 0.1667, 0.3541], ["H", 0.8333, 0.5, 0.3541], ["H", 0.0, 0.8333, 0.3541], ["H", 0.0, 0.3333, 0.3541], ["Si", 0.9977, 0.498, 0.9993], ["Si", 0.1635, 0.8328, 0.9982], ["Si", 0.9948, 0.9961, 0.9991], ["Si", 0.1634, 0.3339, 0.001], ["Si", 0.3323, 0.6661, 0.9988], ["Si", 0.3321, 0.1656, 0.9999], ["Si", 0.4937, 0.4942, 0.9999], ["Si", 0.6626, 0.8314, 1.0], ["Si", 0.5002, 0.9954, 0.9994], ["Si", 0.6637, 0.3315, 0.9998], ["Si", 0.833, 0.6667, 0.9998], ["Si", 0.8347, 0.1659, 0.0009], ["C", 0.1648, 0.6664, 0.0127], ["C", 0.3324, 0.9982, 0.0129], ["C", 0.1635, 0.1643, 0.0131], ["C", 0.331, 0.4995, 0.0142], ["C", 0.4978, 0.8305, 0.0144], ["C", 0.4977, 0.3306, 0.0147], ["C", 0.6637, 0.6639, 0.013], ["C", 0.8311, 0.9976, 0.0142], ["C", 0.6663, 0.1654, 0.0135], ["C", 0.8315, 0.4991, 0.0135], ["C", 0.9985, 0.8329, 0.0139], ["C", 0.9981, 0.3331, 0.0149], ["Si", 0.1664, 0.6668, 0.0562], ["Si", 0.3331, 0.9994, 0.0564], ["Si", 0.1659, 0.1658, 0.0566], ["Si", 0.333, 0.5003, 0.0569], ["Si", 0.4994, 0.8327, 0.0569], ["Si", 0.4996, 0.3327, 0.057], ["Si", 0.666, 0.666, 0.0565], ["Si", 0.833, 0.9994, 0.057], ["Si", 0.6665, 0.1664, 0.0567], ["Si", 0.833, 0.4999, 0.0566], ["Si", 0.9998, 0.8333, 0.0567], ["Si", 0.9996, 0.3335, 0.0573], ["C", 0.1667, 0.5, 0.0712], ["C", 0.3333, 0.8333, 0.0712], ["C", 0.1667, 1.0, 0.0712], ["C", 0.3333, 0.3333, 0.0712], ["C", 0.5, 0.6667, 0.0712], ["C", 0.5, 0.1667, 0.0712], ["C", 0.6667, 0.5, 0.0712], ["C", 0.8333, 0.8333, 0.0712], ["C", 0.6667, 1.0, 0.0712], ["C", 0.8333, 0.3333, 0.0712], ["C", 0.0, 0.6667, 0.0712], ["C", 0.0, 0.1667, 0.0712], ["Si", 0.1667, 0.5, 0.1141], ["Si", 0.3333, 0.8333, 0.1141], ["Si", 0.1667, 1.0, 0.1141], ["Si", 0.3333, 0.3333, 0.1141], ["Si", 0.5, 0.6667, 0.1141], ["Si", 0.5, 0.1667, 0.1141], ["Si", 0.6667, 0.5, 0.1141], ["Si", 0.8333, 0.8333, 0.1141], ["Si", 0.6667, 1.0, 0.1141], ["Si", 0.8333, 0.3333, 0.1141], ["Si", 0.0, 0.6667, 0.1141], ["Si", 0.0, 0.1667, 0.1141], ["C", 0.1667, 0.6667, 0.1283], ["C", 0.3333, 0.0, 0.1283], ["C", 0.1667, 0.1667, 0.1283], ["C", 0.3333, 0.5, 0.1283], ["C", 0.5, 0.8333, 0.1283], ["C", 0.5, 0.3333, 0.1283], ["C", 0.6667, 0.6667, 0.1283], ["C", 0.8333, 0.0, 0.1283], ["C", 0.6667, 0.1667, 0.1283], ["C", 0.8333, 0.5, 0.1283], ["C", 0.0, 0.8333, 0.1283], ["C", 0.0, 0.3333, 0.1283], ["Si", 0.1667, 0.6667, 0.1711], ["Si", 0.3333, 0.0, 0.1711], ["Si", 0.1667, 0.1667, 0.1711], ["Si", 0.3333, 0.5, 0.1711], ["Si", 0.5, 0.8333, 0.1711], ["Si", 0.5, 0.3333, 0.1711], ["Si", 0.6667, 0.6667, 0.1711], ["Si", 0.8333, 0.0, 0.1711], ["Si", 0.6667, 0.1667, 0.1711], ["Si", 0.8333, 0.5, 0.1711], ["Si", 0.0, 0.8333, 0.1711], ["Si", 0.0, 0.3333, 0.1711], ["C", 1.0, 0.5, 0.1852], ["C", 0.1667, 0.8333, 0.1852], ["C", 0.0, 0.0, 0.1852], ["C", 0.1667, 0.3333, 0.1852], ["C", 0.3333, 0.6667, 0.1852], ["C", 0.3333, 0.1667, 0.1852], ["C", 0.5, 0.5, 0.1852], ["C", 0.6667, 0.8333, 0.1852], ["C", 0.5, 1.0, 0.1852], ["C", 0.6667, 0.3333, 0.1852], ["C", 0.8333, 0.6667, 0.1852], ["C", 0.8333, 0.1667, 0.1852], ["Si", 1.0, 0.5, 0.2281], ["Si", 0.1667, 0.8333, 0.2281], ["Si", 0.0, 0.0, 0.2281], ["Si", 0.1667, 0.3333, 0.2281], ["Si", 0.3333, 0.6667, 0.2281], ["Si", 0.3333, 0.1667, 0.2281], ["Si", 0.5, 0.5, 0.2281], ["Si", 0.6667, 0.8333, 0.2281], ["Si", 0.5, 1.0, 0.2281], ["Si", 0.6667, 0.3333, 0.2281], ["Si", 0.8333, 0.6667, 0.2281], ["Si", 0.8333, 0.1667, 0.2281], ["C", 0.1667, 0.6667, 0.2424], ["C", 0.3333, 0.0, 0.2424], ["C", 0.1667, 0.1667, 0.2424], ["C", 0.3333, 0.5, 0.2424], ["C", 0.5, 0.8333, 0.2424], ["C", 0.5, 0.3333, 0.2424], ["C", 0.6667, 0.6667, 0.2424], ["C", 0.8333, 0.0, 0.2424], ["C", 0.6667, 0.1667, 0.2424], ["C", 0.8333, 0.5, 0.2424], ["C", 0.0, 0.8333, 0.2424], ["C", 0.0, 0.3333, 0.2424], ["H", 0.1667, 0.6667, 0.2666], ["H", 0.3333, 0.0, 0.2666], ["H", 0.1667, 0.1667, 0.2666], ["H", 0.3333, 0.5, 0.2666], ["H", 0.5, 0.8333, 0.2666], ["H", 0.5, 0.3333, 0.2666], ["H", 0.6667, 0.6667, 0.2666], ["H", 0.8333, 0.0, 0.2666], ["H", 0.6667, 0.1667, 0.2666], ["H", 0.8333, 0.5, 0.2666], ["H", 0.0, 0.8333, 0.2666], ["H", 0.0, 0.3333, 0.2666], ["O", 0.9904, 0.4831, 0.9623], ["Er", 0.6653, 0.5023, 0.9322], ["O", 0.4913, 0.7867, 0.7094], ["Er", 0.4963, 0.1426, 0.9332], ["O", 0.3423, 0.9961, 0.7138], ["O", 0.4804, 0.4749, 0.963], ["O", 0.7768, 0.9497, 0.7236], ["Er", 0.1669, 0.4425, 0.8672], ["O", 0.6445, 0.3271, 0.9006], ["O", 0.8657, 0.9678, 0.8425], ["Zr", 0.4866, 0.155, 0.6861], ["O", 0.0795, 0.1269, 0.7903], ["O", 0.6141, 0.2513, 0.7722], ["O", 0.6629, 0.8394, 0.9627], ["O", 0.7942, 0.1549, 0.9079], ["O", 0.1014, 0.7684, 0.7248], ["O", 0.2095, 0.0355, 0.834], ["Zr", 0.7535, 0.2492, 0.869], ["O", 0.5225, 0.5077, 0.6584], ["Zr", 0.6689, 0.9732, 0.6886], ["Er", 0.0012, 0.8609, 0.6884], ["Er", 0.3085, 0.7474, 0.8055], ["O", 0.9969, 0.0046, 0.6578], ["O", 0.8783, 0.7334, 0.8369], ["O", 0.6587, 0.3392, 0.6595], ["Zr", 0.9626, 0.3857, 0.8108], ["O", 0.6584, 0.1027, 0.8262], ["Zr", 0.6994, 0.9427, 0.813], ["Zr", 0.2213, 0.9792, 0.7509], ["O", 0.3003, 0.351, 0.8509], ["Er", 0.3867, 0.5542, 0.688], ["Zr", 0.9977, 0.8251, 0.9313], ["O", 0.1802, 0.3538, 0.6595], ["O", 0.8178, 0.706, 0.7174], ["O", 0.9155, 0.9357, 0.9049], ["Zr", 0.0085, 0.9353, 0.8159], ["Er", 0.6262, 0.7497, 0.7471], ["O", 0.8081, 0.4146, 0.8386], ["O", 0.1291, 0.3104, 0.9081], ["O", 0.8517, 0.166, 0.9633], ["O", 0.4901, 0.3255, 0.8185], ["O", 0.668, 0.8396, 0.657], ["O", 0.5057, 0.1627, 0.858], ["O", 0.5288, 0.3191, 0.7132], ["O", 0.1702, 0.423, 0.8063], ["O", 0.654, 0.3296, 0.9625], ["Zr", 0.0253, 0.364, 0.6842], ["O", 0.9935, 0.4953, 0.6579], ["O", 0.1595, 0.8289, 0.6593], ["O", 0.5355, 0.5453, 0.7214], ["O", 0.9777, 0.9828, 0.961], ["O", 0.4211, 0.9472, 0.905], ["Zr", 0.9174, 0.6416, 0.7508], ["O", 0.5059, 0.9897, 0.9625], ["O", 0.3713, 0.8987, 0.8388], ["O", 0.933, 0.4773, 0.7712], ["O", 0.5269, 0.8132, 0.785], ["Zr", 0.2744, 0.3068, 0.8056], ["O", 0.8354, 0.6679, 0.9031], ["O", 0.1119, 0.8207, 0.8921], ["Zr", 0.2923, 0.3078, 0.9335], ["O", 0.7153, 0.5721, 0.7711], ["Zr", 0.6884, 0.5199, 0.6908], ["O", 0.3345, 0.1969, 0.7682], ["O", 0.4381, 0.4845, 0.7826], ["O", 0.3266, 0.1569, 0.9011], ["O", 0.6542, 0.1384, 0.7111], ["Zr", 0.2976, 0.9734, 0.8729], ["Zr", 0.4835, 0.1205, 0.811], ["O", 0.6336, 0.8286, 0.9037], ["O", 0.6127, 0.7525, 0.8369], ["O", 0.3455, 0.1627, 0.6577], ["O", 0.9421, 0.2718, 0.8485], ["Zr", 0.7823, 0.28, 0.745], ["O", 0.8379, 0.6717, 0.962], ["O", 0.157, 0.3358, 0.9637], ["O", 0.1489, 0.8378, 0.9611], ["O", 0.3021, 0.6316, 0.895], ["O", 0.5061, 0.9962, 0.6591], ["O", 0.1066, 0.5918, 0.8347], ["O", 0.8337, 0.6659, 0.6586], ["Zr", 0.9797, 0.3402, 0.932], ["O", 0.3473, 0.9468, 0.782], ["O", 0.075, 0.0246, 0.729], ["O", 0.9559, 0.438, 0.8943], ["Er", 0.6382, 0.5758, 0.8167], ["O", 0.852, 0.1889, 0.7793], ["Zr", 0.4753, 0.3365, 0.8697], ["Zr", 0.7568, 0.783, 0.8729], ["Er", 0.2704, 0.7706, 0.6941], ["O", 0.3391, 0.6709, 0.9619], ["O", 0.8173, 0.4599, 0.7188], ["Zr", 0.7985, 0.9875, 0.9326], ["O", 0.9497, 0.248, 0.7239], ["O", 0.838, 0.1657, 0.66], ["O", 0.6334, 0.5454, 0.8641], ["O", 0.3374, 0.6785, 0.6564], ["O", 0.3346, 0.172, 0.962], ["O", 0.1862, 0.5314, 0.7064], ["O", 0.4558, 0.4395, 0.9083], ["Er", 0.9525, 0.6111, 0.8664], ["Zr", 0.522, 0.381, 0.7566], ["O", 0.0434, 0.8266, 0.7793], ["Zr", 0.4288, 0.7738, 0.923], ["Zr", 0.9465, 0.0856, 0.7518], ["O", 0.8176, 0.9006, 0.7811]]}, "definitions": "The barrier for holes is the channel's valence edge less the insulator's, and that for electrons is the insulator's conduction edge less the channel's. By our own rule, the glass's valence edge passes over one filled level for every 20 anions, which in oxides usually puts it 0.2 to 0.7 eV under the highest, and with nitrogen can put it further. Its conduction edge passes over up to as many empty levels that are spread over fewer than ten atoms.", "run_times": ["r²SCAN and HSE06 on the channel's crystal in our DFT code (8 atoms): 8 s on 16 vCPUs (Intel Xeon).", "melt, quench and vibrations of the glass with PET-MAD, 6 runs (97 atoms): 1,962 to 2,021 s each on 4 vCPUs (AMD EPYC).", "r²SCAN relaxation of the glass in our DFT code, 6 runs (97 atoms): 93 to 653 s each on 16 vCPUs (AMD EPYC, Intel Xeon).", "levels of the glass in our DFT code, once with HSE06 and twice with dielectric-dependent PBE0, 6 runs (97 atoms): 244 to 417 s each on 16 vCPUs (AMD EPYC, Intel Xeon).", "melt and quench of the insulator on the channel with PET-MAD, 10 runs (274 atoms): 633 to 9,001 s each on 16 vCPUs (AMD EPYC, Intel Xeon).", "r²SCAN relaxation of the stack in our DFT code, 10 runs (370 atoms): 206 to 594 s each on 16 vCPUs (AMD EPYC, Intel Xeon)."]}